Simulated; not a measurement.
{"formula": "PdSeIBr", "space_group": "P-1", "property": "orbital make-up of the electronic states", "method": {"name": "r²SCAN+rVV10, with Löwdin's projections of the states", "program": "our DFT code", "known_error": "In our tests on 61 crystals, our DFT code and VASP agreed within 0.05 eV on a centre and 1 point on a share nine times in ten, but another choice of orbitals often changes a share by 10 to 60% of itself, and typically moves a centre by 0.1 eV, or by 0.3 for an early metal's d and 0.7 for a metal's p."}, "notes": ["Our DFT code projects the states on free atoms' orbitals, made orthogonal by Löwdin's method, and our own script averages over energy, so counts and shares are approximate.", "A shell's centre is the mean energy of the middle 80% of its filled states, over all its element's atoms, and its marks are the means around their 10% and 90% points. Its count includes its share of the bonds, so a formally empty shell has one too.", "Energies are from the valence-band top, and states are counted down to −12 eV, or −17 for Se 4p, I 5p and Br 4p. A shell may have gaps between its marks, so its centre is a mean and needn't be a level. Weight in a distant band can pull a mark far out, and the centre too.", "The shares of the highest filled and the lowest empty state are means over any states that are degenerate with them. Those within 0.3 eV can differ, since a flatter band nearby can outweigh that state.", "The rest of the states lies in shells that aren't named, such as most elements' outer s, or in no orbital, as between the atoms. Most metals' empty p shells aren't projected on, so their neighbours' counts and shares take in part of that weight.", "These states are calculated without spin–orbit coupling, which would split Br 4p, I 5p and Se 4p."], "caution": "The crystal's structure or ground state is in some doubt; see the notes after the results.", "structure": {"cell": {"a": 4.147, "b": 6.858, "c": 8.793, "alpha": 115.98, "beta": 92.94, "gamma": 98.3}, "sites": [["Pd", "2i", 0.251, 0.2632, 0.0026], ["Se", "2i", 0.3426, 0.6623, 0.1642], ["I", "2i", 0.1331, 0.8284, 0.793], ["Br", "2i", 0.3307, 0.2702, 0.5769]], "relaxed_in": "r²SCAN+rVV10", "starting_structure": "a calculated one, made by putting other elements into a structure from the Materials Project or the Crystallography Open Database and relaxing it with the learned potential PET-OMat"}, "values": {"filled_shells": {"Pd 4d": {"electrons_per_atom": 9.0, "centre_eV": -2.65, "lower_mark_eV": -4.8, "upper_mark_eV": -1.0}, "Se 4p": {"electrons_per_atom": 4.0, "centre_eV": -3.8, "lower_mark_eV": -5.9, "upper_mark_eV": -0.8}, "I 5p": {"electrons_per_atom": 5.1, "centre_eV": -2.55, "lower_mark_eV": -4.7, "upper_mark_eV": -0.6}, "Br 4p": {"electrons_per_atom": 5.2, "centre_eV": -2.62, "lower_mark_eV": -5.3, "upper_mark_eV": -1.0}}, "shares_within_0.3_eV_of_the_valence_band_top_percent": {"I 5p": 41, "Pd 4d": 32, "Se 4p": 15, "Br 4p": 8, "the rest": 4}, "shares_within_0.3_eV_of_the_conduction_band_bottom_percent": {"Se 4p": 35, "Pd 4d": 26, "Br 4p": 15, "I 5p": 15, "the rest": 8}, "shares_of_the_highest_filled_state_percent": {"I 5p": 47, "Pd 4d": 29, "Se 4p": 15, "Br 4p": 6, "the rest": 3}, "shares_of_the_lowest_empty_state_percent": {"Se 4p": 30, "Br 4p": 27, "Pd 4d": 21, "I 5p": 11, "the rest": 11}}, "ground_state": {"method": "r²SCAN+rVV10", "program": "our DFT code", "energy_above_hull_meV_per_atom": 33, "magnetic_order": "none"}, "notes_on_the_results": {"notes": ["The remaining notes are on the crystal's structure and ground state.", "In our tests on compounds of Rh, Ir, Pd, Pt or Au with oxygen or a halogen, so narrow a gap in r²SCAN+rVV10 was typically 45 to 65% narrower than HSE06's, which may itself be too wide."]}, "run_times": {"this_property": ["Our DFT code, r²SCAN+rVV10 single point with density of states (8 atoms, 140 k-points, 882-point k-mesh for the density of states): 47 s on 16 vCPUs (Intel Xeon)."]}}